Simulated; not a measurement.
{"series": "Ions by the loss of OMe from PO(OMe)ₙ, in the gas", "what_changes": "the number of OMe ligands, n", "about": "These values are gathered from the members' own records, and the series may have further members that aren't given here. A pair of members is compared in the methods that have both. The methods disagree on it if two put it in opposite orders, each by more than any stated margin, and it's otherwise too close to tell if one is within that margin. Signs are counted likewise. A percentage is null where the mean size is within the margin. Agreement between methods doesn't show that they're right.", "quantities": [{"quantity": "the threshold at 0 K of dissociative attachment, with the electron on what is lost, in eV", "methods_and_checks": ["A threshold is the least energy that an electron has to bring for the parts at rest, with no barrier or resonance calculated, and a negative one means that the step gives out energy. Single points in PySCF, in a triple-zeta basis with diffuse functions (quadruple zeta for CCSD(T)), on ωB97X-D3(BJ) structures, with a shared spin–orbit shift and, unless the value is vertical, zero-point energy. A member may never have been made. Each ion has the lowest form that any start reached. Other isomers weren't searched for, and may lie lower. Thresholds of attachment aren't checked against measurements."], "members": [{"member": "e⁻ + PO(OMe) → PO + OCH3⁻", "ωB97M-V": 2.86, "PBE0-D3(BJ)": 2.77, "r²SCAN-D4": 2.73, "B2GP-PLYP-D3(BJ)": 2.77, "CCSD(T)": 2.78}, {"member": "e⁻ + PO(OMe)2 → PO(OMe) + OCH3⁻", "ωB97M-V": 0.25, "PBE0-D3(BJ)": 0.51, "r²SCAN-D4": 0.56, "B2GP-PLYP-D3(BJ)": 0.37, "CCSD(T)": 0.32}], "agreement": {"margin": 0.05, "all methods": {"on_each_member's_sign": {"agree": 2, "disagree": 0}, "on_each_pair's_order": {"agree": 1, "disagree": 0}}, "PBE0-D3(BJ) against ωB97M-V": {"on_each_member's_sign": {"agree": 2, "disagree": 0}, "on_each_pair's_order": {"agree": 1, "disagree": 0}, "mean_difference": 0.085, "mean_absolute_difference_as_percent_of_the_mean_size": 11.3, "mean_absolute_difference_in_changes_between_members_as_percent_of_their_mean_size": 13.4}, "r²SCAN-D4 against ωB97M-V": {"on_each_member's_sign": {"agree": 2, "disagree": 0}, "on_each_pair's_order": {"agree": 1, "disagree": 0}, "mean_difference": 0.09, "mean_absolute_difference_as_percent_of_the_mean_size": 14.1, "mean_absolute_difference_in_changes_between_members_as_percent_of_their_mean_size": 16.9}, "B2GP-PLYP-D3(BJ) against ωB97M-V": {"on_each_member's_sign": {"agree": 2, "disagree": 0}, "on_each_pair's_order": {"agree": 1, "disagree": 0}, "mean_difference": 0.015, "mean_absolute_difference_as_percent_of_the_mean_size": 6.8, "mean_absolute_difference_in_changes_between_members_as_percent_of_their_mean_size": 8.0}, "CCSD(T) against ωB97M-V": {"on_each_member's_sign": {"agree": 2, "disagree": 0}, "on_each_pair's_order": {"agree": 1, "disagree": 0}, "mean_difference": -0.005, "mean_absolute_difference_as_percent_of_the_mean_size": 4.8, "mean_absolute_difference_in_changes_between_members_as_percent_of_their_mean_size": 5.7}}}, {"quantity": "the threshold at 0 K of dissociative ionisation, in eV", "methods_and_checks": ["A threshold is the least energy that an electron has to bring for the parts at rest, with no barrier or resonance calculated, and a negative one means that the step gives out energy. Single points in PySCF, in a triple-zeta basis with diffuse functions (quadruple zeta for CCSD(T)), on ωB97X-D3(BJ) structures, with a shared spin–orbit shift and, unless the value is vertical, zero-point energy. A member may never have been made. Each ion has the lowest form that any start reached. Other isomers weren't searched for, and may lie lower. The check that follows covers only the members that are marked as within it. On 16 measured thresholds of dissociative ionisation (of halomethanes, three hydrides and three carbonyls), ωB97M-V is off by a mean of 0.25 eV (2.1%), which passes the limit of 3% that was set beforehand, as do its trends."], "members": [{"member": "e⁻ + PO(OMe) → PO⁺ + OCH3 + 2 e⁻", "ωB97M-V": 12.62, "PBE0-D3(BJ)": 12.75, "r²SCAN-D4": 12.73, "B2GP-PLYP-D3(BJ)": 12.64, "CCSD(T)": 12.68}, {"member": "e⁻ + PO(OMe)2 → PO(OMe)⁺ + OCH3 + 2 e⁻", "ωB97M-V": 12.23, "PBE0-D3(BJ)": 12.23, "r²SCAN-D4": 12.12, "B2GP-PLYP-D3(BJ)": 12.28, "CCSD(T)": 12.37}], "agreement": {"margin": 0.05, "all methods": {"on_each_member's_sign": {"agree": 2, "disagree": 0}, "on_each_pair's_order": {"agree": 1, "disagree": 0}}, "PBE0-D3(BJ) against ωB97M-V": {"on_each_member's_sign": {"agree": 2, "disagree": 0}, "on_each_pair's_order": {"agree": 1, "disagree": 0}, "mean_difference": 0.065, "mean_absolute_difference_as_percent_of_the_mean_size": 0.5, "mean_absolute_difference_in_changes_between_members_as_percent_of_their_mean_size": 33.3}, "r²SCAN-D4 against ωB97M-V": {"on_each_member's_sign": {"agree": 2, "disagree": 0}, "on_each_pair's_order": {"agree": 1, "disagree": 0}, "mean_difference": 0.0, "mean_absolute_difference_as_percent_of_the_mean_size": 0.9, "mean_absolute_difference_in_changes_between_members_as_percent_of_their_mean_size": 56.4}, "B2GP-PLYP-D3(BJ) against ωB97M-V": {"on_each_member's_sign": {"agree": 2, "disagree": 0}, "on_each_pair's_order": {"agree": 1, "disagree": 0}, "mean_difference": 0.035, "mean_absolute_difference_as_percent_of_the_mean_size": 0.3, "mean_absolute_difference_in_changes_between_members_as_percent_of_their_mean_size": 7.7}, "CCSD(T) against ωB97M-V": {"on_each_member's_sign": {"agree": 2, "disagree": 0}, "on_each_pair's_order": {"agree": 1, "disagree": 0}, "mean_difference": 0.1, "mean_absolute_difference_as_percent_of_the_mean_size": 0.8, "mean_absolute_difference_in_changes_between_members_as_percent_of_their_mean_size": 20.5}}}, {"quantity": "the threshold at 0 K of dissociative attachment, with the electron on what remains, in eV", "methods_and_checks": ["A threshold is the least energy that an electron has to bring for the parts at rest, with no barrier or resonance calculated, and a negative one means that the step gives out energy. Single points in PySCF, in a triple-zeta basis with diffuse functions (quadruple zeta for CCSD(T)), on ωB97X-D3(BJ) structures, with a shared spin–orbit shift and, unless the value is vertical, zero-point energy. A member may never have been made. Each ion has the lowest form that any start reached. Other isomers weren't searched for, and may lie lower. Thresholds of attachment aren't checked against measurements."], "members": [{"member": "e⁻ + PO(OMe) → PO⁻ + OCH3", "ωB97M-V": 3.27, "PBE0-D3(BJ)": 2.9, "r²SCAN-D4": 2.8, "B2GP-PLYP-D3(BJ)": 3.2, "CCSD(T)": 3.26}, {"member": "e⁻ + PO(OMe)2 → PO(OMe)⁻ + OCH3", "ωB97M-V": 1.51, "PBE0-D3(BJ)": 1.5, "r²SCAN-D4": 1.53, "B2GP-PLYP-D3(BJ)": 1.64, "CCSD(T)": 1.64}], "agreement": {"margin": 0.05, "all methods": {"on_each_member's_sign": {"agree": 2, "disagree": 0}, "on_each_pair's_order": {"agree": 1, "disagree": 0}}, "PBE0-D3(BJ) against ωB97M-V": {"on_each_member's_sign": {"agree": 2, "disagree": 0}, "on_each_pair's_order": {"agree": 1, "disagree": 0}, "mean_difference": -0.19, "mean_absolute_difference_as_percent_of_the_mean_size": 7.9, "mean_absolute_difference_in_changes_between_members_as_percent_of_their_mean_size": 20.5}, "r²SCAN-D4 against ωB97M-V": {"on_each_member's_sign": {"agree": 2, "disagree": 0}, "on_each_pair's_order": {"agree": 1, "disagree": 0}, "mean_difference": -0.225, "mean_absolute_difference_as_percent_of_the_mean_size": 10.3, "mean_absolute_difference_in_changes_between_members_as_percent_of_their_mean_size": 27.8}, "B2GP-PLYP-D3(BJ) against ωB97M-V": {"on_each_member's_sign": {"agree": 2, "disagree": 0}, "on_each_pair's_order": {"agree": 1, "disagree": 0}, "mean_difference": 0.03, "mean_absolute_difference_as_percent_of_the_mean_size": 4.2, "mean_absolute_difference_in_changes_between_members_as_percent_of_their_mean_size": 11.4}, "CCSD(T) against ωB97M-V": {"on_each_member's_sign": {"agree": 2, "disagree": 0}, "on_each_pair's_order": {"agree": 1, "disagree": 0}, "mean_difference": 0.06, "mean_absolute_difference_as_percent_of_the_mean_size": 2.9, "mean_absolute_difference_in_changes_between_members_as_percent_of_their_mean_size": 8.0}}}]}